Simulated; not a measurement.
{"formula": "Sc2Ru5SiB2", "space_group": "P4/mbm", "property": "relaxed structure and formation energy", "method": {"name": "r²SCAN", "program": "dft", "known_error": "On alloys and other crystals with few anions or none in our tests, it missed measured formation enthalpies by 0.05 eV per atom and volumes by 1.5% on average. Its competing phases and elements may have used any of our builds. Put on one zero, their energies agreed within 0.13 meV per atom in nine of ten, but about one magnetic run in fifty ended in another state."}, "notes": ["A learned potential took the relaxation's first steps, and DFT finished it. No distortion of lower symmetry was looked for, except any that an order of spins or orbitals brings, so the crystal may be unstable against one.", "The hull is built from a list of measured and predicted phases of these elements, in the same method. Most of those were relaxed by a learned potential and then loosely by DFT, which in a few left the potential's cell as it was.", "In our tests the cohesive energies of 22 transition metals missed by 0.4 eV per atom on average, and a compound carries its elements' errors in proportion.", "The states at the Fermi level are averaged over about 0.1 eV.", "A label such as Ru1 counts that element's sites, in the structure's order.", "Our list of phases has no other structure of this formula, so none was compared."], "structure": {"cell": {"a": 9.245, "c": 2.986}, "sites": [["Sc", "4g", 0.1744, 0.6744, 0], ["Ru", "2c", 0, 0.5, 0.5], ["Ru", "8j", 0.0699, 0.2099, 0.5], ["Si", "2a", 0, 0, 0], ["B", "4g", 0.3751, 0.8751, 0]], "relaxed_in": "r²SCAN", "before_relaxation": {"source": "a calculated one from the Alexandria database", "space_group": "P4/mbm", "cell": {"a": 9.305, "c": 3.011}, "sites": [["Sc", "4g", 0.175, 0.675, 0], ["Ru", "2c", 0, 0.5, 0.5], ["Ru", "8j", 0.0693, 0.2105, 0.5], ["Si", "2a", 0, 0, 0], ["B", "4g", 0.3742, 0.8742, 0]]}}, "values": {"formation_energy_eV_per_atom": -0.71, "energy_above_hull_meV_per_atom": 0, "cohesive_energy_eV_per_atom": 6.37, "band_gap_eV": 0.0, "states_at_fermi_level_per_eV_per_atom": 0.75, "unenhanced_sommerfeld_coefficient_mJ_per_K2_per_mol_of_atoms": 1.77, "density_g_per_cm3": 8.39, "volume_Å3_per_atom": 12.76, "magnetic_order": "none", "dimensions_of_bonding": 3, "is_polar": false, "nearest_neighbours_Å": {"Ru–B": 2.2, "Ru–Si": 2.53, "Sc–B": 2.62}, "neighbours": {"Sc": "3 B (1 at 2.62 and 2 at 2.80 Å), 10 Ru (2 at 2.72, 4 at 2.82 and 4 at 2.91 Å) and 2 Sc at 2.99 Å", "Ru1": "4 B at 2.21 Å, 4 Sc at 2.72 Å and 6 Ru (4 at 2.76 and 2 at 2.99 Å)", "Ru2": "2 B at 2.20 Å (86° apart), 2 Si at 2.53 Å, 6 Ru at 2.76 to 2.99 Å and 4 Sc (2 at 2.82 and 2 at 2.91 Å)", "Si": "8 Ru at 2.53 Å [cube]", "B": "6 Ru (4 at 2.20 and 2 at 2.21 Å) and 3 Sc (1 at 2.62 and 2 at 2.80 Å)"}, "shortest_distances_of_other_pairs_Å": {"Si–Si": 2.99, "Sc–Si": 3.41}, "lowest_mixture_of_other_formulas": [{"formula": "Sc2Ru5B4", "space_group": "Pbam", "share_of_atoms": 0.55, "formation_energy_eV_per_atom": -0.683, "structure_is_from": "the Materials Project"}, {"formula": "Sc2Ru5Si3", "space_group": "P4/mbm", "share_of_atoms": 0.333, "formation_energy_eV_per_atom": -0.788, "structure_is_by_analogy": true}, {"formula": "ScRu2", "space_group": "P6_3/mmc", "share_of_atoms": 0.1, "formation_energy_eV_per_atom": -0.404, "structure_is_from": "the Materials Project"}, {"formula": "Ru", "share_of_atoms": 0.017}], "energy_above_that_mixture_meV_per_atom": -31}, "notes_on_the_results": {"notes": ["The formation energy is relative to hcp Sc (ferromagnetic in r²SCAN, unlike the real metal; the moments lower that metal by about 40 meV per Sc atom), hcp Ru, diamond Si and α-rhombohedral B.", "The relaxed crystal is itself among the listed phases, one from Alexandria.", "No lower state came from starting with parallel or opposed spins."]}, "run_times": {"relaxation_and_ground_state": ["The learned potential PET-MAD, first guess at the structure, which DFT may not use (20 atoms): 14 s on 4 vCPUs (Intel Xeon).", "r²SCAN single point, 11 runs: from 10 s (20 atoms, 126 k-points, light settings) to 64 s (40 atoms, 72 k-points, spin-polarised, light settings) on 4 vCPUs, summing to 4.7 min.", "r²SCAN single point, 2 runs (spin-polarised, light settings): 9 s (20 atoms, 126 k-points) and 55 s (40 atoms, 72 k-points) on 16 vCPUs.", "r²SCAN relaxation (20 atoms, 144 k-points, 6 steps): 27 s on 4 vCPUs (Intel Xeon 6975P-C).", "r²SCAN relaxation (20 atoms, 352 k-points, 3 steps): 21 s on 16 vCPUs (AMD EPYC).", "r²SCAN single point with band energies (20 atoms, 162 k-points, bands at 114 k-points): 26 s on 4 vCPUs (Intel Xeon 6975P-C).", "Together these used 46 vCPU-minutes."]}}